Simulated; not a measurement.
{"formula": "Na2HBO2", "space_group": "Cmcm", "property": "spin–orbit splittings at the band edges", "method": {"name": "r²SCAN with spin–orbit coupling", "program": "dft", "known_error": "In our tests on 11 semiconductors with no atom heavier than tellurium, r²SCAN's split-off energies were typically 5% under the measured ones (in Carrier and Wei, arXiv:cond-mat/0403409), while its gaps are usually too narrow, and its spin splittings have had only one test against measurement (Sakano et al., arXiv:1205.3005)."}, "notes": ["The bands, and so the gap, were made self-consistent with spin–orbit coupling, with no atom moved.", "The crystal has an inversion, which with time reversal keeps every level twofold, so no band's spins are split.", "Coordinates of k are in the reciprocal axes of the conventional cell.", "The remaining notes are on the crystal's structure and ground state.", "The gap in r²SCAN is typically 20 to 30% too narrow, by our tests."], "structure": {"cell": {"a": 10.089, "b": 5.584, "c": 4.825}, "sites": [["Na", "8g", 0.1592, 0.1859, 0.25], ["H", "4c", 0, 0.4522, 0.25], ["B", "4c", 0, 0.6762, 0.25], ["O", "8g", 0.1209, 0.7793, 0.25]], "relaxed_in": "r²SCAN", "starting_structure": "a calculated one from the Alexandria database"}, "values": {"r²SCAN_gap_without_the_coupling_eV": 5.21, "r²SCAN_gap_with_the_coupling_eV": 5.21, "valence_top_at": "near k = (0.08, 0.11, 0.19)", "conduction_bottom_at": "near k = (0, 0.4, 0)", "valence_spin_splitting_meV": 0, "valence_spin_splitting_coefficient_α_eV_Å": 0, "conduction_spin_splitting_meV": 0, "conduction_spin_splitting_coefficient_α_eV_Å": 0}, "ground_state": {"method": "r²SCAN", "program": "dft", "energy_above_hull_meV_per_atom": 72, "magnetic_order": "none"}, "notes_on_the_results": {"notes": ["Without the coupling, neither edge is a threefold level that lies clear of the other bands, so no split-off energy is given."]}, "run_times": {"this_property": ["r²SCAN+SOC single point with band energies (12 atoms, 72 k-points, with a search for the band edges over many further k-points): 9 s on 16 vCPUs (Intel Xeon)."]}}